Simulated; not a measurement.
{"series": "Ta(CH3)3Cl2* → Ta(CH2)(CH3)2Cl2* + H* on TaSi₂(10-12)", "what_changes": "the layer that covers the face", "about": "These values are gathered from the members' own records, and the series may have further members that aren't given here. A pair of members is compared in the methods that have both. The methods disagree on it if two put it in opposite orders, each by more than any stated margin, and it's otherwise too close to tell if one is within that margin. Signs are counted likewise. A percentage is null where the mean size is within the margin. Agreement between methods doesn't show that they're right.", "quantities": [{"quantity": "the top above the free molecule, in eV", "methods_and_checks": ["Plane-wave PAW DFT. rev-vdW-DF2 made the structures and vibrations, from starts that learned potentials proposed, and r²SCAN+rVV10, optB88-vdW and RPBE are single points on those structures. optB88-vdW is close kin to rev-vdW-DF2, so their agreement shows little. RPBE has no dispersion, so it binds large fragments too weakly, to the slab and to each other. A star marks what is adsorbed. Energies are electronic, with no zero-point energy unless they say so. PET-MAD ran with D3 dispersion. A covered cell keeps its whole layer, and no barrier to getting through that is counted. Against 15 barriers of small molecules on Ru, Rh, Ir and NiAl, derived from measurements (three are those of functionals that match molecular beams, one of them RPBE), the mean absolute error was 0.41 eV (46% of the mean size) in rev-vdW-DF2, 0.50 (55%) in r²SCAN+rVV10, 0.35 (39%) in optB88-vdW and 0.16 (18%) in RPBE. On average rev-vdW-DF2 put the 7 from the gas 0.56 eV (77%) too low, the 5 splittings on the surface 0.29 eV (31%) too low and the 3 recombinations 0.28 eV (22%) too high. In rev-vdW-DF2, 29 differences between them of over 0.2 eV (0.87 on average) were 58% off, and 86% had the right sign. So rev-vdW-DF2 missed our pass mark (0.2 eV and 25%, with differences under 50% off and 85% right in sign). RPBE met it. Trends between faces are barely tested. No measured case had a halogen, a precursor or a large ligand, or was on Mo or a silicide. That check is of clean faces. Among spectators only two values were checked, water's binding among O on Ru and CO's barrier to burning among O on Rh (with 0.44 of a layer, against the measured 0.5), and the mean absolute error was 0.18 eV (20% of the mean size) in rev-vdW-DF2, 0.33 (37%) in r²SCAN+rVV10, 0.18 (21%) in optB88-vdW and 0.27 (30%) in RPBE. These are too few for a pass."], "members": [{"member": "none", "rev-vdW-DF2": -0.72, "r²SCAN+rVV10": -0.69, "optB88-vdW": -0.55, "RPBE": 1.43}, {"member": "N(CH3)2*, 6 in the cell, or 3.9 a nm²", "note": "Its own record lists doubts. ", "rev-vdW-DF2": 1.2, "r²SCAN+rVV10": 1.11, "optB88-vdW": 1.25, "RPBE": 4.64}, {"member": "CH3*, 10 in the cell, or 6.5 a nm²", "note": "Its own record lists doubts. ", "rev-vdW-DF2": 1.11, "r²SCAN+rVV10": 1.15, "optB88-vdW": 1.17, "RPBE": 4.3}, {"member": "I*, 10 in the cell, or 6.5 a nm²", "note": "Its own record lists doubts. ", "rev-vdW-DF2": 1.8, "optB88-vdW": 1.83, "RPBE": 3.96}, {"member": "Cl*, 12 in the cell, or 7.9 a nm²", "note": "Its own record lists doubts. ", "r²SCAN+rVV10": 1.99, "optB88-vdW": 1.78, "RPBE": 3.45}, {"member": "Si*, 18 in the cell, or 11.8 a nm²", "note": "On the lowest proposed path DFT couldn't converge this step's saddle, so the barrier is only an estimate, which may be too high or too low. Its own record lists doubts.", "rev-vdW-DF2": 0.61, "r²SCAN+rVV10": 0.55, "optB88-vdW": 0.64, "RPBE": 2.22}, {"member": "H*, 21 in the cell, or 13.8 a nm²", "note": "Its own record lists doubts.", "rev-vdW-DF2": 1.28, "r²SCAN+rVV10": 1.27, "optB88-vdW": 1.19, "RPBE": 2.65}, {"member": "Ta*, 27 in the cell, or 17.7 a nm²", "note": "Its own record lists doubts. ", "rev-vdW-DF2": -4.65, "r²SCAN+rVV10": -5.16, "optB88-vdW": -4.6, "RPBE": -3.05}]}]}